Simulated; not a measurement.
{"material": "amorphous Hf₈₄Al₈La₈ oxide", "family": "amorphous high-κ oxides", "design": {"base": "Hf", "second": "La", "second_percent": 8, "third": "Al", "third_percent": 8, "fourth": null, "fourth_percent": 0, "nitrogen": 0}, "nominal_atomic_percent": {"Al": 2.74, "Hf": 28.77, "La": 2.74, "O": 65.75}, "method": "One cell of this glass, which learned potentials quenched from the melt and DFT then relaxed. One cell's values scatter about the glass's. Springs kept the hot anions from pairing. So fast a quench leaves more disorder than a real glass has, and the composition may really crystallise or unmix. VASP then calculated the cells in r²SCAN+rVV10 at one k-point, without spin. A cell counts as relaxed if no force is over 0.15 eV/Å. A learned potential proposes how the ions follow a strain or a field, and directions in which it slides are pinned. That can leave one cell's modulus a fifth too high. The moduli are Voigt's averages, an upper bound. Neighbours are counted within 1.32 times the cation's usual distance to its three nearest anions, and their means are over the cations. The mean bond length averages each kind of bond's median. The formation energy is from the elements' crystals and molecules, whose runs had their own cutoff and k-meshes, with no correction. The electrons' responses are plain r²SCAN's. The spectrum is of independent electrons on a finer mesh, with the empty bands raised by HSE06's shift. Tauc's line is fitted where α is 30,000 to 200,000 per cm, and no gap is given where it ends well below the cells' lowest transitions. The index is at 633 nm, from ε∞ in a finite field, with that spectrum's dispersion.", "check_against_measurements": {"summary": "Against measurements on dense films and bulk glasses of oxides and oxynitrides, this method's mean error, and its root-mean-square error in a change, were: density 1% low and 5% (45 cases); Young's modulus 18% low and 21% (29 cases); index 1% high and 3% (34 cases); dielectric constant κ 3% low and 37% (76 cases); Tauc gap 13% low and 23% (31 cases, and 1 with no value). Over amorphous materials of all sorts, they were 1% high and 2% for 50 bond lengths, and 1% high and 13% for 53 coordination numbers. No formation energy or thermal conductivity was compared.", "properties": {"density": {"bar": "met", "least_change_taken_as_resolved": "12%"}, "Young's modulus": {"bar": "missed, with an error in a change of 21% (23% among films), against a bar of 11% and 64% for predicting no change", "least_change_taken_as_resolved": "26%"}, "refractive index": {"bar": "missed, with an error in a change of 4.1% among films, against a bar of 3.5% and 19% for predicting no change", "least_change_taken_as_resolved": "7%"}, "dielectric constant κ": {"bar": "missed, with an error in a change of 37% (45% among films), against a bar of 15% and 90% for predicting no change", "least_change_taken_as_resolved": "57%"}, "Tauc gap": {"bar": "missed, with an error in a change of 23%, against a bar of 9% and 39% for predicting no change", "least_change_taken_as_resolved": "26%"}, "mean bond length": {"bar": "missed, with an error in a change of 2.7% among films, against a bar of 2% and 22% for predicting no change", "least_change_taken_as_resolved": "4%"}, "mean coordination number": {"bar": "missed, with an error in a change of 13% (15% among films), against a bar of 10% and 69% for predicting no change", "least_change_taken_as_resolved": "17%"}}}, "atoms_in_the_cell": {"Al": 3, "Hf": 29, "La": 3, "O": 67}, "density_g_per_cm3": 9.038, "youngs_modulus_gpa": 154.269, "mean_coordination": 6.514, "mean_bond_length_angstrom": 2.144, "formation_energy_ev_per_atom": -3.71, "static_dielectric_constant": 18.906, "refractive_index": 2.093, "tauc_gap_ev": 5.368, "bulk_modulus_gpa": 130.013, "shear_modulus_gpa": 59.232, "electronic_dielectric_constant": 4.256, "hse06_gap_between_levels_at_gamma_ev": 4.836, "failures": [], "structure_from_the_learned_potential": {"cubic_cell_side_angstrom": 10.787, "positions_angstrom": {"Al": [[9.967, 7.566, 8.202], [10.571, 10.431, 2.445], [2.625, 1.004, 3.092]], "Hf": [[0.742, 4.965, 9.703], [2.587, 3.515, 4.866], [0.212, 0.015, 9.841], [2.829, 2.021, 10.707], [8.922, 4.488, 7.492], [3.981, 10.509, 5.592], [6.929, 6.087, 9.613], [9.041, 1.761, 4.631], [3.998, 3.599, 7.805], [8.696, 0.744, 7.691], [2.043, 4.938, 2.135], [0.033, 2.672, 1.646], [2.586, 8.622, 3.286], [0.484, 6.38, 4.823], [5.2, 0.786, 8.583], [9.083, 5.583, 1.723], [7.686, 9.523, 4.317], [4.247, 6.427, 4.911], [1.573, 1.346, 7.067], [5.45, 4.287, 2.471], [7.647, 2.59, 10.564], [0.039, 9.862, 5.579], [3.6, 9.153, 10.597], [6.312, 3.441, 5.511], [3.867, 5.665, 10.282], [6.221, 7.562, 1.94], [6.237, 8.598, 7.091], [0.654, 7.905, 0.052], [7.873, 6.161, 4.885]], "La": [[5.792, 0.743, 2.201], [7.749, 9.483, 10.527], [2.516, 7.975, 7.403]], "O": [[8.589, 2.468, 6.749], [6.373, 2.964, 1.237], [8.149, 3.517, 4.428], [5.961, 9.934, 5.447], [2.283, 8.682, 1.225], [3.793, 4.255, 1.068], [9.075, 3.484, 0.891], [9.697, 5.642, 6.025], [3.785, 0.206, 9.965], [6.675, 7.935, 8.957], [1.381, 3.538, 0.271], [4.35, 4.216, 5.918], [4.353, 2.569, 9.529], [9.691, 9.681, 3.804], [9.859, 1.304, 2.751], [5.421, 2.745, 3.752], [1.016, 8.396, 4.562], [5.095, 7.077, 6.594], [7.191, 4.982, 6.526], [7.25, 9.528, 2.229], [0.031, 4.603, 2.206], [0.153, 1.273, 5.461], [10.633, 0.149, 7.766], [7.165, 5.425, 2.301], [1.559, 1.434, 9.105], [4.538, 9.724, 7.621], [3.666, 7.532, 9.481], [10.375, 9.511, 0.933], [1.601, 9.317, 9.625], [3.564, 4.8, 3.544], [7.865, 7.954, 5.996], [0.953, 4.488, 4.496], [0.862, 1.026, 0.713], [5.967, 5.291, 4.392], [8.773, 6.295, 8.527], [8.796, 10.59, 5.921], [1.402, 10.487, 3.133], [6.971, 7.65, 3.796], [10.666, 8.181, 6.727], [9.475, 6.436, 3.543], [7.644, 4.083, 9.287], [5.854, 2.437, 7.29], [1.987, 10.217, 6.362], [9.796, 8.864, 9.404], [2.383, 6.228, 5.811], [7.03, 10.501, 8.119], [9.081, 1.031, 9.79], [0.733, 6.88, 8.879], [1.681, 6.695, 3.032], [5.354, 9.0, 0.699], [7.871, 7.128, 0.546], [5.189, 5.156, 8.811], [6.483, 0.898, 10.373], [3.662, 1.286, 7.252], [5.569, 6.159, 0.445], [2.621, 4.707, 8.94], [2.015, 6.16, 0.4], [10.275, 6.21, 0.198], [3.555, 8.511, 5.153], [1.793, 2.706, 2.86], [2.104, 3.277, 6.827], [10.484, 3.84, 8.54], [3.911, 10.397, 3.481], [7.441, 0.8, 3.973], [3.57, 1.297, 1.594], [4.399, 7.335, 2.965], [2.947, 1.486, 4.823]]}}, "structure_relaxed_by_dft": {"cubic_cell_side_angstrom": 10.742, "positions_angstrom": {"Al": [[9.921, 7.528, 8.138], [10.52, 10.38, 2.429], [2.61, 1.009, 3.095]], "Hf": [[0.716, 4.935, 9.643], [2.572, 3.515, 4.843], [0.236, 0.036, 9.788], [2.843, 2.079, 10.678], [8.867, 4.464, 7.434], [3.976, 10.469, 5.58], [6.907, 6.05, 9.594], [9.007, 1.767, 4.604], [3.989, 3.582, 7.776], [8.657, 0.738, 7.651], [1.999, 4.925, 2.131], [0.021, 2.648, 1.638], [2.586, 8.587, 3.257], [0.461, 6.395, 4.809], [5.185, 0.778, 8.556], [9.051, 5.55, 1.711], [7.653, 9.469, 4.328], [4.245, 6.409, 4.888], [1.569, 1.358, 7.036], [5.409, 4.295, 2.438], [7.618, 2.575, 10.505], [0.057, 9.826, 5.553], [3.589, 9.139, 10.534], [6.281, 3.387, 5.469], [3.85, 5.637, 10.245], [6.19, 7.537, 1.956], [6.231, 8.544, 7.081], [0.668, 7.866, 0.039], [7.818, 6.081, 4.794]], "La": [[5.763, 0.753, 2.181], [7.751, 9.435, 10.501], [2.536, 7.938, 7.361]], "O": [[8.528, 2.457, 6.684], [6.364, 2.984, 1.231], [8.126, 3.54, 4.367], [5.952, 9.919, 5.468], [2.285, 8.66, 1.206], [3.727, 4.163, 1.039], [9.026, 3.484, 0.875], [9.642, 5.603, 5.977], [3.772, 0.247, 9.946], [6.646, 7.894, 8.949], [1.329, 3.543, 0.282], [4.34, 4.167, 5.891], [4.394, 2.57, 9.496], [9.652, 9.622, 3.787], [9.772, 1.27, 2.706], [5.364, 2.73, 3.705], [1.047, 8.378, 4.546], [5.06, 7.038, 6.6], [7.141, 4.942, 6.47], [7.24, 9.459, 2.247], [0.004, 4.57, 2.227], [0.157, 1.282, 5.417], [10.6, 0.165, 7.719], [7.16, 5.455, 2.387], [1.569, 1.463, 9.074], [4.51, 9.675, 7.611], [3.671, 7.495, 9.451], [10.327, 9.472, 0.908], [1.617, 9.284, 9.564], [3.541, 4.797, 3.511], [7.851, 7.925, 5.979], [0.953, 4.508, 4.454], [0.879, 1.022, 0.719], [5.912, 5.227, 4.369], [8.734, 6.26, 8.482], [8.774, 10.541, 5.896], [1.393, 10.446, 3.124], [6.818, 7.618, 3.862], [10.647, 8.102, 6.657], [9.438, 6.463, 3.512], [7.61, 4.063, 9.229], [5.859, 2.39, 7.264], [1.99, 10.176, 6.344], [9.762, 8.842, 9.322], [2.391, 6.198, 5.768], [7.013, 10.436, 8.102], [9.056, 1.043, 9.744], [0.732, 6.847, 8.827], [1.628, 6.695, 2.988], [5.339, 8.953, 0.695], [7.828, 7.07, 0.548], [5.173, 5.137, 8.779], [6.469, 0.867, 10.373], [3.652, 1.299, 7.237], [5.546, 6.041, 0.521], [2.606, 4.64, 8.933], [2.006, 6.139, 0.393], [10.237, 6.181, 0.191], [3.577, 8.471, 5.117], [1.755, 2.685, 2.869], [2.088, 3.284, 6.798], [10.425, 3.789, 8.483], [3.904, 10.366, 3.47], [7.388, 0.816, 3.997], [3.549, 1.309, 1.605], [4.349, 7.286, 2.913], [2.932, 1.483, 4.827]]}}, "run_times": ["melt and quench on the learned potential PET-MAD-S 1.6 (with VASP's single points, to correct its pressure), 6 runs (97 to 102 atoms): 6,976 to 9,475 s each on 4 vCPUs (AMD EPYC).", "r²SCAN+rVV10 relaxation in VASP, 6 runs (97 to 102 atoms): 514 to 1,126 s each on 16 vCPUs (AMD EPYC).", "r²SCAN response to a field in VASP, 4 runs (97 to 102 atoms): 1,814 to 3,745 s each on 16 vCPUs (AMD EPYC).", "r²SCAN+rVV10 force constants in VASP, 4 runs (97 to 102 atoms): 679 to 1,769 s each on 16 vCPUs (AMD EPYC).", "r²SCAN+rVV10 elastic constants in VASP, 6 runs (97 to 102 atoms): 1,556 to 3,986 s each on 16 vCPUs (AMD EPYC).", "HSE06 levels in VASP, 4 runs (97 to 102 atoms): 255 to 459 s each on 16 vCPUs (AMD EPYC).", "r²SCAN optical spectrum in VASP, 4 runs (97 to 102 atoms): 718 to 1,107 s each on 16 vCPUs (AMD EPYC)."]}